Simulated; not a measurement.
{"formula": "HfVAs", "space_group": "Pnma", "property": "Bader charges", "method": {"name": "r²SCAN, with Bader's analysis of the density", "program": "our DFT code", "known_error": "In our tests on over 100 crystals, our DFT code's and VASP's mean charges of an element differed by 0.01 e in the median, and by about 0.3 e at most, in perchlorates, where our DFT code's match a calculation with all the electrons."}, "notes": ["A Bader charge is not an oxidation state: in a salt it's usually smaller, and in an alloy it also counts how the atoms share the space.", "Our own script averages the atoms' charges, and gives any maximum of the density on a bond between two like atoms of a non-metal or metalloid to those atoms.", "Electrons between the atoms, as in an electride, count as an atom's unless the density has a maximum there.", "The values leave out spin–orbit coupling."], "caution": "The crystal's structure or ground state is in some doubt; see the notes after the results.", "values": {"mean_charges_e": {"Hf": 1.31, "V": 0.5, "As": -1.81}, "mean_basin_volumes_Å3": {"Hf": 14.8, "V": 12.7, "As": 21.0}}, "structure": {"cell": {"a": 6.738, "b": 3.561, "c": 8.078}, "sites": [["Hf", "4c", 0.0442, 0.25, 0.1672], ["V", "4c", 0.1279, 0.25, 0.5584], ["As", "4c", 0.2567, 0.25, 0.861]], "relaxed_in": "r²SCAN", "starting_structure": "a calculated one, made by putting other elements into a structure from the Materials Project or the Crystallography Open Database and relaxing it with the learned potential PET-OMat"}, "ground_state": {"method": "r²SCAN", "program": "our DFT code", "energy_above_hull_meV_per_atom": 0, "magnetic_order": "antiferromagnetic", "kind_of_order_is_decided_in_this_method": false}, "notes_on_the_results": {"notes": ["The remaining notes are on the crystal's structure and ground state.", "The magnetic order is undecided, since the lowest states are too close to rank with confidence. Only some starts reach its moments, and DFT often gives such a metal moments that the real one lacks, so this one's may not be real."]}, "run_times": {"this_property": ["Our DFT code, r²SCAN single point with Bader charges (12 atoms, 420 k-points, spin-polarised): 2.5 min on 16 vCPUs (AMD EPYC)."]}}